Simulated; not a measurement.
{"material": "amorphous Ti₀.₈Zn₀.₂O₁.₈ on monolayer WS₂", "family": "amorphous insulators on monolayer channels", "design": {"channel": "WS2", "host": "Ti", "guest": "Zn", "share": 0.2, "nitrogen": 0}, "what": "one cell of amorphous Ti₀.₈Zn₀.₂O₁.₈", "formula": "Ti32Zn8O72", "method": "Quenched from the melt with the learned potential PET-MAD, which also gave the vibrations, and relaxed with its cell in r²SCAN (our DFT code). The gap with vibrations is from one snapshot, so its difference from the gap at rest is noisy. A gap is at Γ. It passes over one filled level for every 20 anions, and up to as many empty ones that are spread over fewer than ten atoms. Our DFT code is version 0.2.0, and VASP is version 6.6.1, in our patched build r10. PET-MAD gives forces in two ways, as the gradient of its energy and by a quicker direct prediction, which needn't agree with it. This cell was quenched with the gradient, and the glasses in the method's own check against measurements with the direct forces. The optical permittivity is from r²SCAN in VASP.", "check_against_measurements": {"summary": "This method failed its check, against 20 barriers for holes by photoemission on MoS₂ and WS₂ of one or more layers. A change of insulator was 1.31 eV off (root mean square), where 0.5 was allowed and predicting no change gives 1.28. The values were 1.0 eV off, and the worst, one each of TiO₂ and ZnO, 2.5 eV. Three changes of channel on silica were 0.95 eV off, against 0.57. Six conduction edges by internal photoemission were from 0.4 eV too low to 1.4 eV too high. These figures are from before hydrogen was tethered to the anions in the melt. The channel's gap, which the barrier for electrons subtracts, is unchecked, as are the density, the permittivity and the bonds.", "properties": {}}, "caveats": ["By our own rule, a cell is partly crystallised if its cations' strongest Bragg peak is over half a perfect crystal's. Glassy ones have 0.15 to 0.4 of it, and some lie between.", "The hybrid's gaps of these glasses can miss those of real films by about 2 eV either way. Silica's is 9.9 eV against a measured 8.9 (Afanas'ev and Stesmans, 2000)."], "quench_ps": 13.8, "partly_crystallised": false, "density_g_cm3": 3.629, "optical_permittivity_zz": 4.477, "gap_ev": {"r2scan": 3.305, "hse06": 4.554, "dielectric_dependent_pbe0": 5.064, "dielectric_dependent_pbe0_with_vibrations": 4.619}, "cations": {"Ti": {"anions_around": 5.062, "median_bond_angstrom": 1.894}, "Zn": {"anions_around": 4.25, "median_bond_angstrom": 2.005}}, "largest_force_left_ev_angstrom": 0.032, "structure_from_learned_potential": {"lattice_angstrom": [[11.443, 0.0, 0.0], [0.0, 11.443, 0.0], [0.0, 0.0, 11.443]], "sites_fractional": [["O", 0.058, 0.8061, 0.6416], ["O", 0.7707, 0.5672, 0.2888], ["O", 0.0864, 0.4329, 0.0391], ["Ti", 0.5941, 0.8388, 0.7967], ["Ti", 0.7836, 0.9252, 0.5429], ["O", 0.5124, 0.1437, 0.9957], ["O", 0.4308, 0.1055, 0.7509], ["Ti", 0.5715, 0.659, 0.0401], ["Ti", 0.4802, 0.8677, 0.2486], ["O", 0.1718, 0.9979, 0.3925], ["Ti", 0.1019, 0.6843, 0.533], ["O", 0.9819, 0.5447, 0.2177], ["O", 0.3469, 0.4713, 0.3492], ["Ti", 0.5554, 0.1477, 0.1635], ["Ti", 0.3322, 0.8266, 0.9637], ["Ti", 0.768, 0.0983, 0.8534], ["Zn", 0.0735, 0.7872, 0.005], ["O", 0.4565, 0.2826, 0.1756], ["Ti", 0.1376, 0.3346, 0.7228], ["O", 0.7412, 0.2795, 0.5103], ["O", 0.595, 0.6062, 0.4812], ["O", 0.9199, 0.961, 0.4665], ["Zn", 0.8203, 0.8282, 0.9725], ["Ti", 0.9821, 0.9054, 0.7367], ["O", 0.7142, 0.8206, 0.4599], ["O", 0.9667, 0.1813, 0.4183], ["O", 0.1348, 0.3759, 0.2864], ["Ti", 0.4236, 0.4284, 0.2112], ["O", 0.8846, 0.0505, 0.2329], ["O", 0.2089, 0.6345, 0.6545], ["O", 0.9724, 0.8476, 0.8801], ["O", 0.6389, 0.9936, 0.7956], ["O", 0.8482, 0.2158, 0.9462], ["O", 0.7065, 0.1795, 0.1336], ["O", 0.9312, 0.2772, 0.1422], ["Zn", 0.9168, 0.5587, 0.3812], ["Ti", 0.3316, 0.2126, 0.5813], ["O", 0.0516, 0.0768, 0.0198], ["O", 0.7097, 0.6718, 0.1076], ["O", 0.107, 0.0172, 0.7553], ["O", 0.0401, 0.298, 0.8565], ["Ti", 0.1379, 0.5051, 0.1718], ["O", 0.2037, 0.4542, 0.8193], ["O", 0.167, 0.7652, 0.4149], ["O", 0.8562, 0.4757, 0.0103], ["O", 0.2572, 0.2019, 0.985], ["Zn", 0.3611, 0.7226, 0.6724], ["Ti", 0.2682, 0.0133, 0.7332], ["O", 0.9223, 0.3886, 0.3923], ["O", 0.496, 0.2282, 0.5646], ["Zn", 0.2895, 0.8959, 0.4805], ["O", 0.2028, 0.8804, 0.0734], ["O", 0.5867, 0.7649, 0.6532], ["O", 0.5072, 0.9212, 0.394], ["O", 0.2314, 0.2058, 0.7259], ["Ti", 0.609, 0.5874, 0.6424], ["Ti", 0.8998, 0.2891, 0.513], ["O", 0.3976, 0.7718, 0.5161], ["Ti", 0.2282, 0.4148, 0.4319], ["O", 0.6709, 0.0402, 0.5724], ["O", 0.6677, 0.7683, 0.9156], ["Ti", 0.488, 0.4647, 0.8148], ["O", 0.5547, 0.5423, 0.9395], ["O", 0.2969, 0.4576, 0.1142], ["O", 0.0948, 0.149, 0.2508], ["O", 0.5308, 0.5464, 0.1726], ["O", 0.4079, 0.3351, 0.8722], ["O", 0.3027, 0.0565, 0.5698], ["O", 0.5526, 0.7278, 0.3049], ["O", 0.2853, 0.2354, 0.4206], ["Ti", 0.8545, 0.5947, 0.1226], ["Ti", 0.8451, 0.1179, 0.0972], ["Ti", 0.1771, 0.8006, 0.2532], ["Ti", 0.585, 0.119, 0.6793], ["O", 0.1745, 0.6618, 0.175], ["O", 0.7507, 0.5922, 0.6855], ["Ti", 0.2041, 0.0553, 0.0463], ["Zn", 0.0267, 0.1287, 0.8585], ["O", 0.6784, 0.2057, 0.7646], ["Ti", 0.5511, 0.7825, 0.4685], ["O", 0.283, 0.8708, 0.6956], ["Ti", 0.2355, 0.1182, 0.316], ["O", 0.4439, 0.7693, 0.0697], ["O", 0.5402, 0.9887, 0.1674], ["O", 0.7945, 0.0006, 0.9917], ["Ti", 0.3991, 0.1741, 0.9024], ["Zn", 0.8896, 0.6752, 0.6759], ["O", 0.2552, 0.3683, 0.5898], ["Ti", 0.0015, 0.2826, 0.2859], ["O", 0.832, 0.8489, 0.6783], ["O", 0.0365, 0.8774, 0.2491], ["O", 0.3019, 0.9979, 0.9143], ["O", 0.8873, 0.0601, 0.7633], ["O", 0.5886, 0.4321, 0.7041], ["O", 0.5733, 0.4125, 0.3529], ["O", 0.4441, 0.8236, 0.8467], ["Ti", 0.9465, 0.3497, 0.99], ["O", 0.5818, 0.1687, 0.3318], ["O", 0.2216, 0.7171, 0.9111], ["O", 0.0097, 0.3284, 0.6242], ["Ti", 0.1543, 0.6088, 0.8002], ["Ti", 0.6182, 0.5694, 0.3191], ["Ti", 0.9993, 0.0054, 0.3375], ["O", 0.0053, 0.6085, 0.7859], ["O", 0.3, 0.0769, 0.1804], ["O", 0.324, 0.8559, 0.2723], ["Zn", 0.2483, 0.3729, 0.9713], ["O", 0.947, 0.6506, 0.5127], ["O", 0.1357, 0.5334, 0.4581], ["O", 0.4482, 0.5944, 0.7324], ["O", 0.9264, 0.7202, 0.0611], ["Ti", 0.5988, 0.2759, 0.4367]]}, "structure_after_r2scan": {"lattice_angstrom": [[11.308, 0.294, 0.015], [0.294, 11.292, -0.169], [0.015, -0.169, 11.503]], "sites_fractional": [["O", 0.0665, 0.8139, 0.6349], ["O", 0.7641, 0.5697, 0.2893], ["O", 0.0815, 0.4487, 0.0282], ["Ti", 0.6071, 0.8373, 0.7988], ["Ti", 0.7806, 0.9234, 0.5392], ["O", 0.5068, 0.1243, 0.0125], ["O", 0.4252, 0.0994, 0.7613], ["Ti", 0.5402, 0.6402, 0.0749], ["Ti", 0.4779, 0.8706, 0.2522], ["O", 0.1803, 0.9985, 0.3707], ["Ti", 0.0919, 0.6871, 0.5257], ["O", 0.9746, 0.5551, 0.2175], ["O", 0.3474, 0.4657, 0.3576], ["Ti", 0.5504, 0.1182, 0.1789], ["Ti", 0.3327, 0.8347, 0.9618], ["Ti", 0.7622, 0.1069, 0.8564], ["Zn", 0.0783, 0.7806, 0.0152], ["O", 0.4352, 0.2608, 0.1993], ["Ti", 0.1351, 0.3478, 0.7153], ["O", 0.7639, 0.2495, 0.5089], ["O", 0.5903, 0.5978, 0.4893], ["O", 0.9078, 0.9783, 0.4584], ["Zn", 0.8316, 0.8466, 0.9693], ["Ti", 0.9856, 0.9088, 0.7389], ["O", 0.7113, 0.8135, 0.4619], ["O", 0.0284, 0.1847, 0.4133], ["O", 0.1372, 0.3718, 0.2718], ["Ti", 0.4104, 0.4136, 0.2158], ["O", 0.9182, 0.1166, 0.2387], ["O", 0.205, 0.6271, 0.6421], ["O", 0.9881, 0.8523, 0.8811], ["O", 0.6437, 0.9966, 0.8008], ["O", 0.8317, 0.235, 0.947], ["O", 0.6962, 0.1859, 0.1443], ["O", 0.9374, 0.2964, 0.1256], ["Zn", 0.9166, 0.5524, 0.3809], ["Ti", 0.3277, 0.2082, 0.5775], ["O", 0.0361, 0.0892, 0.9965], ["O", 0.6872, 0.6798, 0.0999], ["O", 0.1069, 0.0219, 0.7476], ["O", 0.0292, 0.3144, 0.8446], ["Ti", 0.1258, 0.5125, 0.1655], ["O", 0.2089, 0.46, 0.8149], ["O", 0.1424, 0.7641, 0.4021], ["O", 0.8442, 0.4967, 0.0068], ["O", 0.251, 0.2079, 0.9955], ["Zn", 0.3545, 0.7124, 0.6607], ["Ti", 0.2707, 0.0107, 0.7346], ["O", 0.9183, 0.3736, 0.3709], ["O", 0.4923, 0.2243, 0.5719], ["Zn", 0.2975, 0.8977, 0.4606], ["O", 0.1993, 0.8979, 0.0824], ["O", 0.5798, 0.7599, 0.6554], ["O", 0.4971, 0.9186, 0.4025], ["O", 0.2252, 0.2119, 0.721], ["Ti", 0.6064, 0.5803, 0.6504], ["Ti", 0.9187, 0.2808, 0.4986], ["O", 0.3894, 0.764, 0.5119], ["Ti", 0.2205, 0.4085, 0.4232], ["O", 0.661, 0.0357, 0.5749], ["O", 0.7172, 0.7689, 0.8783], ["Ti", 0.4801, 0.4615, 0.8217], ["O", 0.5326, 0.546, 0.9493], ["O", 0.2955, 0.461, 0.1146], ["O", 0.149, 0.1462, 0.1989], ["O", 0.5301, 0.5201, 0.1872], ["O", 0.4091, 0.3278, 0.882], ["O", 0.3037, 0.0464, 0.572], ["O", 0.5476, 0.718, 0.3089], ["O", 0.2909, 0.2267, 0.4186], ["Ti", 0.8397, 0.6134, 0.1235], ["Ti", 0.8387, 0.1468, 0.0942], ["Ti", 0.17, 0.8078, 0.2491], ["Ti", 0.5762, 0.1151, 0.6896], ["O", 0.1589, 0.673, 0.1551], ["O", 0.7522, 0.578, 0.6824], ["Ti", 0.1786, 0.0672, 0.0461], ["Zn", 0.0211, 0.146, 0.8371], ["O", 0.6628, 0.2105, 0.772], ["Ti", 0.5477, 0.7757, 0.4717], ["O", 0.2985, 0.8625, 0.7246], ["Ti", 0.267, 0.1118, 0.3024], ["O", 0.4294, 0.7699, 0.0867], ["O", 0.5868, 0.959, 0.176], ["O", 0.7981, 0.0182, 0.9955], ["Ti", 0.3954, 0.1658, 0.9176], ["Zn", 0.8783, 0.676, 0.6794], ["O", 0.2468, 0.3681, 0.5819], ["Ti", 0.011, 0.269, 0.267], ["O", 0.8377, 0.8525, 0.6733], ["O", 0.0216, 0.8931, 0.2409], ["O", 0.2959, 0.0039, 0.9193], ["O", 0.8835, 0.0666, 0.763], ["O", 0.591, 0.4278, 0.7182], ["O", 0.5928, 0.3927, 0.3719], ["O", 0.4669, 0.8244, 0.8779], ["Ti", 0.9375, 0.3676, 0.9795], ["O", 0.5891, 0.1469, 0.3418], ["O", 0.2237, 0.7228, 0.9104], ["O", 0.005, 0.3425, 0.6143], ["Ti", 0.157, 0.6187, 0.7921], ["Ti", 0.6162, 0.5526, 0.3319], ["Ti", 0.0034, 0.0149, 0.3417], ["O", 0.0064, 0.6135, 0.7797], ["O", 0.3843, 0.0382, 0.2229], ["O", 0.3222, 0.8274, 0.2829], ["Zn", 0.2465, 0.3802, 0.9676], ["O", 0.9364, 0.6539, 0.5141], ["O", 0.1201, 0.5299, 0.443], ["O", 0.4404, 0.5915, 0.7376], ["O", 0.9177, 0.7334, 0.068], ["Ti", 0.6115, 0.2545, 0.4477]]}, "run_times": ["r²SCAN and HSE06 on the channel in our DFT code, 2 runs (3 to 12 atoms): 22 to 28 s each on 16 vCPUs (AMD EPYC, Intel Xeon).", "melt and quench of the film with PET-MAD, 16 runs (138 atoms): 922 to 3,727 s each on 4 vCPUs (AMD EPYC, Intel Xeon).", "relaxation of the sheet on the film with PET-MAD and D3, 16 runs (174 atoms): 472 to 1,337 s each on 4 vCPUs (AMD EPYC).", "r²SCAN+rVV10 relaxation of the stack in our DFT code, 15 runs (174 atoms): 68 to 162 s each on 16 vCPUs (AMD EPYC, Intel Xeon).", "melt, quench and vibrations of the glass with PET-MAD, on its energy's gradient, 6 runs (112 atoms): 3,779 to 4,234 s each on 4 vCPUs (AMD EPYC).", "r²SCAN relaxation of the glass in our DFT code, 6 runs (112 atoms): 154 to 722 s each on 16 vCPUs (AMD EPYC).", "levels of the glass in our DFT code, once with HSE06 and twice with dielectric-dependent PBE0, 6 runs (112 atoms): 356 to 622 s each on 16 vCPUs (AMD EPYC).", "r²SCAN+rVV10 relaxation of the stack in our DFT code, with no result as it stopped with an error, 2 runs: 133 to 184 s each on 16 vCPUs (AMD EPYC)."]}